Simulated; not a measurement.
{"material": "amorphous SiO₂/largely crystalline HfO₂ with an oxide layer of 50% Nd and 50% P", "family": "dipole layers between amorphous silica and largely crystalline hafnia", "design": {"dopant": "Nd", "codopant": "P", "share": 50}, "added_cations_1e14_per_cm2": {"Nd": 3.63, "P": 3.63}, "method": "Learned potentials made this structure. NEP89 quenched the two films, and PET-MAD relaxed them, and then, with every mass set to 25 u, melted the middle of the stack at 5000 K, held it at 3200 K for 4.5 ps, cooled it to 1400 K in 9 ps and then to 100 K, and relaxed it. r²SCAN in our DFT code at 500 eV (PAW, Γ point, dipole correction) then relaxed it for up to 12 steps, towards 0.12 eV/Å. Atoms tagged 0 stayed where the potentials put them, and those tagged 2 moved as one body. The undoped stacks' and crystalline oxides' values were calculated beforehand in our DFT code, with the same PAW files. A threshold shift is the vacuum step of a blank, which is the same stack with a layer of HfO₂, less this stack's. The learned potential is poor for open 4f shells, so it melted La in place of Nd, and only the DFT relaxation tells the two apart. There Nd is trivalent, with its 4f electrons held in the core, so their levels are left out of the gap. In trials with P alone, no chain of bonds joined the silica to the hafnia in 3 of 16 cells. The shift of such a cell is that of two separate faces with the oxide between them, and not of a bonded gate stack.", "check_against_measurements": "This method missed its check: for six elements, differences between mean shifts were 0.32 V off, where 0.25 was allowed and predicting no change gives 0.44. That supports a large change's direction, and not its size. The other quantities are unchecked. No measured shift was compared for Nd. No measured shift was compared for P.", "limits": "There is no silicon channel, gate metal or fixed charge, and the layer was put at the interface by hand. The potentials have no explicit long-range electrostatics. PET-MAD's energies favour large dipoles more than r²SCAN's do, so it probably exaggerates differences between layers. The slab's free faces can set its gap. The melt's height is fixed by an assumed volume for each oxide, which the added thickness mostly repeats.", "note": "This is one small glass. Its step scatters from glass to glass by 0.6 to 1.2 V, depending on the layer, so only the mean of many is a prediction. A state's shares are as our DFT code divides it among the atoms, and another division would give other shares.", "caution": "Some of these results are doubtful; see the notes after them.", "zero_of_the_shifts": "The blank only adds HfO₂ to HfO₂, which should shift nothing, yet its vacuum step lies 0.26 ± 0.05 V from that of the stack with no layer, for an unknown cause. So the zero of these shifts is unsure by about that much, and those from the blank were mostly more negative than the measured ones.", "threshold_shift_of_all_cells_V": {"mean": -0.519, "standard_error": 0.081, "cells": 128, "mean_from_the_stack_with_no_layer": -0.254}, "r2SCAN": {"vacuum_step_hafnia_less_silica_eV": -0.687, "slab_gap_eV": 4.256, "highest_filled_state_shares": {"O": 0.95, "Si": 0.0, "Hf": 0.04, "Nd": 0.0, "P": 0.0}, "lowest_empty_state_shares": {"O": 0.44, "Si": 0.0, "Hf": 0.56, "Nd": 0.0, "P": 0.0}, "threshold_shift_V": -0.311, "largest_force_left_eV_per_angstrom": 0.084, "dopants": {"Nd": {"effective_coordination_number": 5.09, "oxygen_bond_angstrom": 2.385, "share_of_its_oxygens_on_Si": 0.22, "share_of_its_oxygens_on_Hf": 0.56}, "P": {"effective_coordination_number": 3.94, "oxygen_bond_angstrom": 1.542, "share_of_its_oxygens_on_Si": 0.07, "share_of_its_oxygens_on_Hf": 0.6}}, "Si_O_Si_bridges": 45, "oxygens_on_one_Si": 6, "O_O_bonds": 0}, "structure_from_the_learned_potentials": {"cell_angstrom": [10.5, 10.5, 30.0], "elements": "O O Si Si Si Si O Si O O O Si O O O O O O O O Si Si Si Si O O O O O O O Si O O O O O O Si O Si O O O Si Si Si Si O O Si Si Si O O O Si O O O O O O Si Si Si O O O O O O Hf O O O Hf O Hf O O Hf Hf O Hf O O O O Hf O Hf Hf O O O O O O O O O O O O O O O O Hf O O Hf Hf O Hf O O O O Hf Hf Hf O Hf Hf Hf Hf O O O O O O Hf O O O O Hf Hf O O Hf O O Nd O O Nd O Nd Nd O O O O O P O O P O P O P O O", "tags": "010000111110011101010010010000100010011011011011111011111011000100110000112111222221222122211122112221212111111212222112121212211211222112112121111111111111111111111111", "positions_angstrom": [[1.488, 1.186, 6.981], [3.703, 1.42, 10.02], [5.208, 3.607, 6.325], [2.001, 6.512, 8.546], [0.108, 1.765, 7.676], [2.524, 10.424, 6.755], [0.045, 3.541, 11.223], [8.041, 0.853, 12.163], [3.118, 3.498, 11.254], [3.605, 1.501, 12.861], [7.087, 2.185, 12.146], [10.142, 4.735, 7.976], [2.964, 9.984, 8.274], [9.416, 8.544, 10.562], [4.796, 9.718, 10.269], [8.171, 0.165, 13.63], [0.076, 7.246, 5.182], [9.476, 7.811, 13.111], [6.92, 10.474, 6.194], [5.93, 9.273, 12.818], [5.449, 0.636, 6.528], [6.545, 5.991, 6.467], [4.072, 4.761, 11.482], [3.738, 6.014, 6.19], [5.057, 3.62, 7.942], [6.552, 3.712, 9.968], [7.717, 6.801, 5.711], [5.443, 2.107, 5.848], [2.614, 6.814, 5.358], [1.752, 9.341, 5.824], [2.338, 7.158, 9.94], [5.653, 4.68, 9.005], [9.348, 0.839, 7.167], [1.266, 7.563, 7.55], [6.744, 8.127, 10.543], [9.539, 5.99, 7.155], [3.376, 6.123, 7.775], [4.103, 7.916, 11.769], [9.487, 4.706, 10.851], [9.103, 8.836, 6.297], [5.442, 8.756, 11.382], [0.097, 1.686, 9.301], [10.342, 3.314, 7.195], [9.598, 1.232, 11.856], [6.801, 3.676, 11.567], [9.23, 7.217, 6.111], [3.022, 1.923, 11.369], [9.657, 7.136, 14.617], [4.586, 5.343, 10.046], [9.165, 4.533, 9.268], [0.151, 1.969, 10.893], [4.172, 0.146, 9.153], [2.679, 7.238, 11.507], [8.151, 4.566, 11.775], [10.182, 6.118, 11.162], [1.304, 7.967, 12.043], [10.214, 7.641, 11.679], [7.96, 9.428, 8.391], [1.529, 1.357, 11.45], [7.642, 10.496, 10.842], [6.523, 4.466, 5.899], [3.907, 4.44, 5.762], [3.986, 0.092, 6.008], [7.954, 9.125, 10.018], [1.427, 7.761, 5.934], [8.323, 10.082, 6.965], [5.451, 4.31, 12.269], [3.005, 5.78, 12.16], [5.176, 6.732, 6.0], [1.083, 5.178, 8.586], [6.45, 5.825, 8.118], [5.37, 0.556, 8.147], [6.293, 9.256, 19.589], [2.26, 5.573, 21.211], [7.491, 4.256, 22.996], [9.104, 2.936, 20.656], [3.855, 6.476, 20.204], [9.294, 5.725, 21.071], [7.492, 8.037, 24.375], [0.496, 6.79, 22.793], [3.991, 4.262, 23.005], [5.742, 5.372, 23.279], [3.99, 8.04, 24.381], [0.181, 8.129, 19.124], [5.742, 0.128, 23.287], [0.491, 4.261, 23.005], [9.241, 1.491, 24.768], [2.339, 0.972, 18.284], [2.24, 1.496, 24.775], [3.991, 2.792, 24.399], [5.742, 1.493, 24.765], [1.504, 9.633, 19.234], [7.354, 6.428, 20.597], [6.247, 7.771, 17.662], [2.242, 9.188, 24.812], [2.241, 3.94, 24.818], [3.822, 4.489, 19.309], [3.825, 6.993, 18.039], [9.238, 3.936, 24.817], [0.494, 9.515, 22.995], [3.984, 1.543, 22.812], [5.481, 7.609, 20.405], [2.24, 6.746, 24.758], [9.582, 4.653, 16.969], [7.49, 1.538, 22.81], [5.913, 2.595, 20.403], [0.601, 2.931, 19.049], [5.494, 5.252, 21.19], [7.673, 5.228, 18.966], [7.555, 1.546, 20.737], [10.244, 0.437, 18.84], [3.979, 6.791, 22.795], [3.644, 10.486, 17.072], [0.493, 8.038, 24.38], [5.743, 9.184, 24.807], [2.241, 0.134, 23.293], [7.491, 9.511, 22.989], [0.547, 5.559, 19.068], [2.552, 2.591, 20.555], [3.99, 9.515, 22.995], [0.425, 3.963, 15.578], [0.491, 2.791, 24.4], [9.502, 4.196, 19.05], [9.242, 6.741, 24.747], [0.386, 1.675, 20.704], [9.241, 5.372, 23.279], [2.241, 5.378, 23.284], [2.511, 3.034, 18.483], [6.141, 0.014, 21.12], [5.744, 3.938, 24.818], [7.931, 8.108, 19.95], [1.673, 0.104, 20.968], [5.74, 6.744, 24.746], [0.493, 1.543, 22.812], [7.491, 2.789, 24.396], [2.414, 7.928, 20.169], [9.286, 0.45, 21.255], [9.24, 9.181, 24.805], [2.112, 9.133, 17.342], [0.619, 6.771, 20.625], [9.243, 0.128, 23.288], [6.387, 3.187, 16.188], [7.49, 6.785, 22.791], [4.301, 3.422, 20.998], [8.868, 0.058, 16.737], [4.238, 2.239, 17.265], [10.356, 0.14, 14.845], [10.196, 2.195, 15.332], [10.429, 5.695, 14.607], [7.289, 5.388, 16.669], [8.706, 2.302, 18.06], [1.239, 6.949, 17.241], [6.705, 9.217, 14.865], [4.381, 2.719, 14.824], [1.884, 4.195, 16.884], [2.667, 0.829, 15.113], [5.516, 0.745, 15.887], [7.701, 0.296, 18.957], [3.067, 2.03, 14.249], [8.132, 7.122, 15.201], [2.008, 3.082, 14.121], [5.241, 2.252, 16.097], [5.162, 6.259, 16.029], [4.894, 7.414, 16.99], [4.471, 8.652, 16.131], [8.918, 0.794, 18.076], [4.716, 9.952, 18.56], [0.059, 8.17, 15.497]]}, "structure_after_r2SCAN": {"cell_angstrom": [10.5, 10.5, 30.0], "elements": "O O Si Si Si Si O Si O O O Si O O O O O O O O Si Si Si Si O O O O O O O Si O O O O O O Si O Si O O O Si Si Si Si O O Si Si Si O O O Si O O O O O O Si Si Si O O O O O O Hf O O O Hf O Hf O O Hf Hf O Hf O O O O Hf O Hf Hf O O O O O O O O O O O O O O O O Hf O O Hf Hf O Hf O O O O Hf Hf Hf O Hf Hf Hf Hf O O O O O O Hf O O O O Hf Hf O O Hf O O Nd O O Nd O Nd Nd O O O O O P O O P O P O P O O", "tags": "010000111110011101010010010000100010011011011011111011111011000100110000112111222221222122211122112221212111111212222112121212211211222112112121111111111111111111111111", "positions_angstrom": [[1.488, 1.186, 6.981], [3.66, 1.485, 9.875], [5.208, 3.607, 6.325], [2.001, 6.512, 8.546], [0.108, 1.765, 7.676], [2.524, 10.424, 6.755], [0.038, 3.633, 11.201], [8.056, 0.925, 12.132], [3.141, 3.599, 11.089], [3.657, 1.622, 12.687], [7.1, 2.25, 12.144], [10.142, 4.735, 7.976], [2.964, 9.984, 8.274], [9.487, 8.645, 10.43], [4.802, 9.809, 10.323], [8.197, 0.227, 13.578], [0.076, 7.246, 5.182], [9.449, 8.043, 12.94], [6.92, 10.474, 6.194], [5.945, 9.39, 12.824], [5.449, 0.636, 6.528], [6.545, 5.991, 6.467], [4.091, 4.835, 11.454], [3.738, 6.014, 6.19], [5.057, 3.62, 7.942], [6.551, 3.72, 9.965], [7.717, 6.801, 5.711], [5.443, 2.107, 5.848], [2.614, 6.814, 5.358], [1.752, 9.341, 5.824], [2.362, 7.159, 9.928], [5.653, 4.68, 9.005], [9.348, 0.839, 7.167], [1.266, 7.563, 7.55], [6.776, 8.212, 10.57], [9.539, 5.99, 7.155], [3.376, 6.123, 7.775], [4.141, 7.952, 11.741], [9.474, 4.795, 10.833], [9.103, 8.836, 6.297], [5.472, 8.832, 11.418], [0.058, 1.734, 9.294], [10.342, 3.314, 7.195], [9.623, 1.314, 11.862], [6.802, 3.732, 11.564], [9.23, 7.217, 6.111], [3.031, 2.027, 11.223], [9.588, 7.331, 14.42], [4.637, 5.422, 10.033], [9.147, 4.574, 9.258], [0.146, 2.06, 10.875], [4.172, 0.146, 9.153], [2.711, 7.29, 11.493], [8.141, 4.647, 11.761], [10.163, 6.216, 11.104], [1.332, 8.046, 11.978], [10.247, 7.755, 11.572], [7.96, 9.428, 8.391], [1.543, 1.461, 11.375], [7.692, 10.587, 10.794], [6.523, 4.466, 5.899], [3.907, 4.44, 5.762], [3.986, 0.092, 6.008], [7.979, 9.188, 10.011], [1.427, 7.761, 5.934], [8.323, 10.082, 6.965], [5.454, 4.372, 12.256], [3.024, 5.835, 12.154], [5.176, 6.732, 6.0], [1.083, 5.178, 8.586], [6.45, 5.825, 8.118], [5.37, 0.556, 8.147], [6.187, 9.419, 19.235], [2.104, 5.768, 20.796], [7.345, 4.456, 22.578], [8.971, 3.125, 20.245], [3.726, 6.643, 19.808], [9.157, 5.905, 20.673], [7.346, 8.237, 23.957], [0.35, 6.99, 22.375], [3.845, 4.462, 22.587], [5.596, 5.573, 22.861], [3.843, 8.24, 23.963], [0.057, 8.315, 18.723], [5.596, 0.328, 22.87], [0.345, 4.461, 22.587], [9.095, 1.691, 24.35], [2.231, 1.143, 17.912], [2.094, 1.696, 24.357], [3.845, 2.992, 23.981], [5.595, 1.693, 24.347], [1.382, 9.812, 18.84], [7.221, 6.582, 20.186], [6.151, 7.914, 17.19], [2.095, 9.388, 24.394], [2.095, 4.14, 24.4], [3.677, 4.668, 18.928], [3.713, 7.152, 17.606], [9.092, 4.136, 24.399], [0.348, 9.715, 22.577], [3.838, 1.743, 22.394], [5.362, 7.766, 19.99], [2.094, 6.946, 24.34], [9.396, 4.772, 16.555], [7.344, 1.738, 22.392], [5.773, 2.775, 19.999], [0.468, 3.106, 18.63], [5.352, 5.42, 20.781], [7.532, 5.389, 18.555], [7.429, 1.745, 20.324], [10.126, 0.597, 18.406], [3.833, 6.991, 22.377], [3.555, 10.655, 16.723], [0.347, 8.238, 23.962], [5.597, 9.384, 24.389], [2.095, 0.334, 22.875], [7.345, 9.711, 22.571], [0.379, 5.749, 18.644], [2.405, 2.782, 20.156], [3.843, 9.715, 22.577], [0.326, 4.13, 15.242], [0.345, 2.991, 23.982], [9.368, 4.358, 18.61], [9.096, 6.941, 24.329], [0.257, 1.87, 20.298], [9.095, 5.572, 22.861], [2.095, 5.578, 22.866], [2.39, 3.214, 18.104], [6.01, 0.198, 20.72], [5.598, 4.138, 24.4], [7.821, 8.242, 19.514], [1.54, 0.293, 20.57], [5.593, 6.944, 24.328], [0.347, 1.743, 22.394], [7.345, 2.989, 23.978], [2.289, 8.084, 19.711], [9.147, 0.639, 20.832], [9.094, 9.381, 24.387], [2.035, 9.308, 16.968], [0.46, 6.949, 20.205], [9.097, 0.328, 22.87], [6.328, 3.396, 15.92], [7.343, 6.985, 22.373], [4.166, 3.584, 20.618], [8.695, 0.17, 16.359], [4.19, 2.42, 17.019], [10.316, 0.249, 14.628], [10.198, 2.335, 15.065], [10.382, 5.915, 14.323], [7.148, 5.591, 16.321], [8.554, 2.434, 17.676], [1.216, 7.118, 16.921], [6.724, 9.416, 14.89], [4.295, 2.926, 14.616], [1.768, 4.431, 16.535], [2.583, 1.011, 14.857], [5.477, 0.948, 15.619], [7.57, 0.434, 18.566], [3.022, 2.207, 14.012], [8.064, 7.307, 14.982], [1.972, 3.247, 13.802], [5.191, 2.447, 15.854], [5.031, 6.398, 15.598], [4.772, 7.557, 16.544], [4.377, 8.826, 15.724], [8.779, 0.934, 17.69], [4.64, 10.089, 18.18], [-0.011, 8.344, 15.312]]}, "notes_on_the_results": {"known_limit": "Where our DFT code holds a lanthanide's 4f shell in the core, it uses pslibrary's PAW files with an added f projector. That projector was set by agreement with VASP, so a repeat in VASP isn't wholly independent. "}, "run_times": ["melt and quench of 2 cells with the learned potential PET-MAD, 64 runs (168 atoms): 2,090 to 5,038 s each on 4 vCPUs (AMD EPYC, Intel Xeon).", "r²SCAN relaxation in our DFT code, 128 runs (168 atoms): 156 to 801 s each on 16 vCPUs (AMD EPYC, Intel Xeon).", "HSE06 single point in our DFT code, 4 runs (168 atoms): 459 to 855 s each on 16 vCPUs (AMD EPYC, Intel Xeon)."]}